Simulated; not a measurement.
{"formula": "CsGdMgS3", "space_group": "Cmcm", "property": "electric field gradients and quadrupole couplings", "method": {"name": "r²SCAN+rVV10", "program": "dft", "known_error": "In our tests on 74 crystals, none a known magnet or with a U, 83 quadrupole couplings lay typically 10% from the measured ones, but small ones can be far off, and in four salts with nearly degenerate d orbitals Fe's Mössbauer splittings were mostly 1.6 to 3 times too large."}, "notes": ["The gradients are for atoms at rest. Vzz is the tensor's principal value of largest size. A coupling is the size of eQVzz/h, for the isotope's tabulated quadrupole moment Q (Stone, IAEA, INDC(NDS)-0833, 2021). A site's number counts its element's sites in the structure's order.", "Spin–orbit coupling is left out, which can move the gradients at and beside Gd. In our tests it moved some heavy elements' by next to nothing, and Bi's in Bi₂Se₃ by over half.", "The gradient at Gd is less sure than the known error says: in our tests on three metals, Gd's was 0.4 to 1.6 times the measured one.", "The gradients are those of the magnetic state, whose order, uneven filling of the orbitals or slight distortion can give a site a gradient or an asymmetry that the structure's symmetry forbids. Where it makes a site's atoms differ, the largest is given. An NQR line leaves out the hyperfine field of that order, which would split it.", "The remaining notes are on the crystal's structure and ground state.", "The gap in r²SCAN+rVV10 is typically 20 to 30% too narrow, by our tests.", "r²SCAN+rVV10 can choose the wrong magnetic order, or give one to a crystal that really has none."], "structure": {"cell": {"a": 4.123, "b": 15.237, "c": 10.847}, "sites": [["Cs", "4c", 0, 0.2632, 0.25], ["Gd", "4a", 0, 0, 0], ["Mg", "4c", 0, 0.5415, 0.25], ["S", "4c", 0, 0.9519, 0.25], ["S", "8f", 0, 0.3838, 0.5557]], "relaxed_in": "r²SCAN+rVV10", "starting_structure": "a calculated one from the Open Quantum Materials Database"}, "values": {"sites": {"Cs": {"Vzz_1e21_V_per_m2": 6.17, "asymmetry": 0.06, "isotope": "133Cs", "quadrupole_coupling_size_MHz": 0.511, "highest_NQR_line_MHz": 0.11}, "Gd": {"Vzz_1e21_V_per_m2": 9.6, "asymmetry": 0.58, "isotope": "155Gd", "quadrupole_coupling_size_MHz": 295, "highest_NQR_line_MHz": 155}, "Mg": {"Vzz_1e21_V_per_m2": -1.56, "asymmetry": 0.37, "Vzz_axis": "along c", "isotope": "25Mg", "quadrupole_coupling_size_MHz": 7.5, "highest_NQR_line_MHz": 2.19}, "S1": {"Vzz_1e21_V_per_m2": 1.78, "asymmetry": 0.11, "isotope": "33S", "quadrupole_coupling_size_MHz": 2.98, "highest_NQR_line_MHz": 1.49}, "S2": {"Vzz_1e21_V_per_m2": 2.45, "asymmetry": 0.09, "isotope": "33S", "quadrupole_coupling_size_MHz": 4.11, "highest_NQR_line_MHz": 2.06}}}, "ground_state": {"method": "r²SCAN+rVV10", "program": "dft", "energy_above_hull_meV_per_atom": 42, "magnetic_order": "antiferromagnetic"}, "run_times": {"this_property": ["r²SCAN+rVV10 single point with electric field gradients (24 atoms, 72 k-points, spin-polarised): 38 s on 16 vCPUs (Intel Xeon)."]}}